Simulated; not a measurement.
{"formula": "Sn2PoS6", "space_group": "P-31m", "property": "refractive index and optical absorption", "method": {"name": "r²SCAN+rVV10 by independent particles, moved to HSE06's gap, without excitons, local fields, phonons or spin–orbit coupling", "program": "dft", "known_error": "In our tests on 54 crystals with direct gaps over 1.2 eV, it missed the refractive index measured below the gap by 3% on average, while Abbe numbers were about a quarter too high, and absorption near the edge was often only half the measured."}, "notes": ["Local fields would lower the index and the absorption most for light polarised perpendicular to its layers. In our tests on four layered semiconductors, that index less the one within the layers was 0.2 to 0.6 too high, so a large birefringence may be half the real one, and a small one many times too small or of the wrong sign. If p, d or f levels of Po form a band edge, spin–orbit coupling mixes them, which can brighten a weak or forbidden transition, though not one that parity forbids.", "The onsets share the error of HSE06's gap. We have no test against measurement on compounds of Po or At, and in our tests on 56 of Tl, Pb or Bi, HSE06 without spin–orbit coupling missed the measured gap by 0.5 eV on average, and was usually too wide.", "The remaining notes are on the crystal's structure and ground state.", "Nearly all the compounds of Po from which the hull is built are copies of like elements' compounds, so a missing competing phase is likelier than usual.", "Without spin–orbit coupling, the gap in r²SCAN+rVV10 of a compound of Pb, Bi or Po can be far wider than the real one, as it is in PbTe and Bi₂Te₃.", "With spin–orbit coupling a gap in r²SCAN+rVV10 is usually too narrow, so it needn't be nearer the real one than the gap without."], "caution": "Some of these results are doubtful; see the notes after them.", "values": {"refractive_index_at_long_wavelengths": 3.01, "electronic_permittivity": 9.05, "refractive_index_at_589_nm": 3.46, "refractive_index_at_589_nm_by_polarisation": {"across c": 3.6, "along c": 3.14}, "birefringence_at_long_wavelengths": 0.305, "birefringence_at_589_nm": 0.464, "abbe_number": null, "onset_of_direct_absorption_at_1_per_μm_eV": 2.52, "onset_above_band_gap_eV": 0.59, "onset_of_direct_absorption_at_10_per_μm_eV": 2.56, "direct_absorption_at_589_nm_per_μm": 0, "efficiency_of_an_ideal_solar_cell_0.5_μm_thick_by_direct_absorption_percent": 8.9}, "structure": {"cell": {"a": 6.496, "c": 6.013}, "sites": [["Sn", "2c", "1/3", "2/3", 0], ["Po", "1a", 0, 0, 0], ["S", "6k", 0.3522, 0, 0.2481]], "relaxed_in": "r²SCAN+rVV10", "starting_structure": "a guess, made by putting other elements into another crystal's structure, with its cell estimated from like compounds, by learned potentials and a fit to DFT's volumes"}, "ground_state": {"method": "r²SCAN+rVV10", "program": "dft", "energy_above_hull_meV_per_atom": 0, "magnetic_order": "none"}, "notes_on_the_results": {"notes": ["Every transition is moved up by 0.35 eV, which makes the least direct gap 2.48 eV, as in HSE06. The band gap in HSE06 is 1.92 eV, and without phonons nothing is absorbed between the two.", "The transition across r²SCAN+rVV10's least direct gap, at A, is weak: its Kane energy 2|p|²/m is 0.45 eV, as a mean over polarisations (0.00 across c and 1.3 along c). The first transition at that point whose mean Kane energy is 1 eV or more lies 0.65 eV higher. But absorption is strong just above that gap, so the transition across the least direct gap doesn't describe the edge.", "The polarisations' onsets lie close together: their spread, from where one reaches 1 per μm to where all do, is 0.03 eV.", "Up to 9 eV, the mean ε₂, smoothed by 0.1 eV, has peaks of 16 at 4.1 eV and 11 at 6.7 eV.", "The mean index rises by 1.0042 from 656 to 486 nm, for an Abbe number of 2.5, which doesn't count, since the crystal absorbs at or near those wavelengths.", "Sunlight (AM1.5G) offers 16.4 mA/cm² above the band gap of 1.92 eV, of which a film 500 nm thick on a mirror, with no reflection at its front, absorbs 6.1 by direct transitions. With only the radiative loss of a perfect absorber with that gap, a film's efficiency would be 8.9%. With so indirect a gap a real film also absorbs with a phonon's help, as silicon does, and could be far more efficient.", "Spin–orbit coupling, which is left out, narrows the least direct gap by 0.85 eV, and may move the onsets by as much. The absorption at 589 nm could then be much stronger. A solar cell's efficiency could be far from this one."]}, "run_times": {"this_property": ["HSE06 single point with band energies (9 atoms, 81 k-points, bands at 8 k-points): 52 s on 16 vCPUs (Intel Xeon).", "r²SCAN+rVV10 single point with independent-particle optics, 2 runs (9 atoms, 96 k-points): 18 s (1 k-point for the optics, 17 empty bands) and 7.3 min (41 empty bands, k·p interpolation between the k-points) on 4 vCPUs (Intel Xeon).", "Together these used 44 vCPU-minutes."]}}